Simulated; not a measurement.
{"material": "amorphous Sb₄₇Te₅₃", "nominal_atomic_percent": {"Sb": 47.0, "Te": 53.0}, "how_its_cells_were_made": "A learned potential (a NEP) cooled 6 melts of about 100 atoms (starting temperature 1200 K) at 2.1 to 6.3 K/ps, under 0.3 GPa, and another, PET-MAD, annealed them. VASP, in r²SCAN+rVV10 without spin, then relaxed each glass's atoms and volume at 0 K. The melts were cooled under a load, which was chosen to bring six trial glasses near their measured densities. So fast a quench leaves more disorder than a real glass has, and the composition may really crystallise or unmix.", "cells": 6, "density": {"method": "The volume that VASP's r²SCAN+rVV10 gave after the learned potential's quench.", "known_error": "It was about 4% under the measured density in 32 chalcogenide glasses and films.", "g_per_cm3": 5.9}, "thermal_conductivity": {"method": "Calculated by the harmonic theory of Allen and Feldman, in r²SCAN+rVV10 without spin, by our plane-wave PAW DFT code. That relaxed each cell's atoms again at its volume, to 0.003 eV/Å, and found its force constants by perturbation theory, at 300 eV and Γ. They were interpolated to 4×4×4 wavevectors, with the long-ranged forces of the Born charges. Those forces are left out in cells 1, 3, 4 and 5, and the levels there are smeared by 0.05 eV. A mode's diffusivity sums its couplings to the others by the heat flux, and we gave that sum's delta function a Gaussian's standard deviation of 0.25 to 0.27 meV, which is four spacings of the lower half of the modes. The modes have Bose–Einstein statistics, and the structure is frozen at every temperature. Anharmonicity, the long free paths of sound waves, any electrons' heat and a film's interfaces are left out.", "known_error": "It usually reads low, and it failed its check on changes. For about 35 chalcogenide glasses and films at room temperature, it gave a median of about 0.75 of the measured value, and 0.6 to 1.15 for eight in ten. Most bulk selenides read about 0.7, as did Ge₂Sb₂Te₅, the best-measured film, while one laboratory's films and two Te-rich glasses mostly read high. It followed the changes among bulk Ge–Ga–Se glasses, but among like tellurides it did worse than assuming none. Other temperatures are unchecked, and many such glasses soften or crystallise below 600 K.", "numerical_tests": "In tests on about ten chalcogenide cells, another k-point moved the value at 300 K by up to 4%, and the recommended 500 eV by about 1% at most. Leaving out the Born charges' forces lowered it by 2 to 6%. VASP's force constants, with our own sum, gave 7% more in one cell. Twice the atoms moved GeSe₂'s by −1 ± 3%.", "cautions": ["Some of these results are doubtful; see the notes after them."], "at_300_k_w_per_m_k": 0.158, "its_standard_error_over_the_cells": 0.005, "by_cell_at_300_k_w_per_m_k": {"1": 0.15, "2": 0.154, "3": 0.156, "4": 0.177, "5": 0.168, "6": 0.144}, "thermal_diffusivity_at_300_k_mm2_per_s": 0.137, "by_temperature_w_per_m_k": {"100 K": 0.148, "150 K": 0.154, "200 K": 0.156, "250 K": 0.157, "300 K": 0.158, "400 K": 0.159, "500 K": 0.159, "600 K": 0.159}, "notes_on_the_results": {"cautions": ["In cells 2, 4 and 5, some interpolated modes away from Γ are imaginary, and are left out.", "In cell 4, halving or doubling the Gaussian changes the value at 300 K by 12%.", "In cell 4, halving or doubling the Gaussian changes the value at 100 K by 13%.", "Cell 3: Its response to a field was very uneven, or off by over 10% by the program's estimate, so it was run again without the field."]}}, "minimum_thermal_conductivity": {"method": "Cahill and Pohl's formula, for comparison, with the speeds of sound from Voigt's averages of VASP's r²SCAN+rVV10 elastic constants. For those a learned potential proposed how the ions follow a strain.", "known_error": "It reads high. For about 35 chalcogenides, the value at 300 K was a median 1.3 times the measured one, and 1.1 to 2.1 for eight in ten. Such cells' Young's moduli average about 14% under the measured ones, so the speeds are probably a little low.", "longitudinal_and_transverse_speeds_km_per_s": [2.18, 1.15], "at_300_k_w_per_m_k": 0.23, "at_high_temperature_w_per_m_k": 0.23}, "thermodynamics": {"method": "Our harmonic sums over the same r²SCAN+rVV10 modes of our DFT code, at constant volume.", "known_error": "They weren't checked against measurements. They leave out anharmonicity, expansion, the glass transition and the configurational entropy.", "heat_capacity_j_per_g_k": {"100 K": 0.169, "150 K": 0.185, "200 K": 0.191, "250 K": 0.194, "300 K": 0.196, "400 K": 0.197, "500 K": 0.198, "600 K": 0.199}, "vibrational_entropy_at_300_k_j_per_k_and_mole_of_atoms": 50.7, "zero_point_energy_mev_per_atom": 16.8}, "vibrations": {"method": "Our sums over the same harmonic r²SCAN+rVV10 modes and Allen–Feldman diffusivities of our DFT code, with the cells pooled. A participation ratio is 1 where all atoms share a mode's energy equally.", "known_error": "They weren't checked against measurements. In four cells of various glasses, VASP's wavenumbers agreed within about 5 cm⁻¹ (root mean square). So small a cell describes the lowest band poorly, and overstates a localised mode's participation ratio.", "columns": ["per cent of the modes", "their mean diffusivity in mm²/s", "per cent of the conductivity at 300 K", "their mean participation ratio at Γ", "per cent of the infrared intensity at Γ, by the Born charges of cells 2 and 6"], "by_wavenumber_per_cm": {"0 to 20": [4.0, 0.503, 15.1, 0.43, 1.3], "20 to 40": [13.4, 0.272, 27.2, 0.52, 5.4], "40 to 60": [17.6, 0.184, 24.0, 0.5, 9.4], "60 to 80": [15.5, 0.129, 14.8, 0.45, 14.2], "80 to 100": [8.8, 0.079, 5.1, 0.26, 17.1], "100 to 120": [6.2, 0.053, 2.4, 0.15, 15.8], "120 to 140": [9.6, 0.057, 3.9, 0.24, 18.9], "140 to 160": [15.5, 0.051, 5.6, 0.29, 12.3], "160 to 180": [9.3, 0.028, 1.9, 0.18, 5.7], "180 to 200": [0.1, 0.0, 0.0, 0.02, 0.0]}}, "notes_on_the_results": {"remarks": ["6 of the 6 melts showed Bragg peaks at first, and ended amorphous only when cooled again, faster."]}, "run_times": ["r²SCAN+rVV10 relaxation, perturbation theory and Allen–Feldman sums in our DFT code, 4 runs (98 to 102 atoms): 2,539 to 3,294 s each on 16 vCPUs (AMD EPYC).", "r²SCAN+rVV10 relaxation, perturbation theory with a field and Allen–Feldman sums in our DFT code, 3 runs (98 to 102 atoms): 2,905 to 3,679 s each on 16 vCPUs (AMD EPYC)."]}